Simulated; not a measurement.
{"formula": "V4Mo2O13", "space_group": "P1", "property": "band gap", "method": {"name": "HSE06, without phonons or spin–orbit coupling", "program": "dft", "known_error": "In our tests on seven magnetic oxides of Ti or V, HSE06's gap was 0.9 to 2.2 eV wider than the measured one."}, "notes": ["The least direct gap is taken within one spin.", "HSE06 can hold up moments and open a false gap in a compound that is really a metal, as many with one d electron or a mixed valence are.", "Coordinates of k are in the reciprocal axes of the conventional cell.", "The remaining notes are on the crystal's structure and ground state.", "r²SCAN+U can choose the wrong magnetic order, or give one to a crystal that really has none."], "caution": "The crystal's structure or ground state is in some doubt; see the notes after the results.", "values": {"band_gap_eV": 1.31, "gap_type": "indirect", "valence_top_at": "Γ", "conduction_bottom_at": "zone-boundary point k = (0.5, −0.5, 0.5)", "least_direct_gap_eV": 1.37, "least_direct_gap_at": "zone-boundary point k = (0.5, −0.5, 0.5)", "sizes_of_the_largest_moments_within_atomic_spheres_μB": {"V": 1.42, "O": 0.1}}, "structure": {"cell": {"a": 5.064, "b": 5.226, "c": 9.137, "alpha": 99.43, "beta": 89.63, "gamma": 98.81}, "sites": [["V", "1a", 0, 0, 0], ["V", "1a", 0.1394, 0.7737, 0.6768], ["V", "1a", 0.5086, 0.2395, 0.2517], ["V", "1a", 0.7331, 0.1103, 0.6195], ["Mo", "1a", 0.0408, 0.718, 0.3205], ["Mo", "1a", 0.4609, 0.5124, 0.9103], ["O", "1a", 0.0115, 0.912, 0.5005], ["O", "1a", 0.2089, 0.4558, 0.3297], ["O", "1a", 0.2061, 0.9255, 0.1949], ["O", "1a", 0.2867, 0.321, 0.0391], ["O", "1a", 0.2827, 0.778, 0.8833], ["O", "1a", 0.4775, 0.3031, 0.7445], ["O", "1a", 0.4722, 0.8203, 0.6048], ["O", "1a", 0.602, 0.1795, 0.4139], ["O", "1a", 0.7123, 0.597, 0.2584], ["O", "1a", 0.7369, 0.122, 0.1122], ["O", "1a", 0.7894, 0.6347, 0.9693], ["O", "1a", 0.9353, 0.0217, 0.7832], ["O", "1a", 0.9712, 0.4698, 0.6383]], "relaxed_in": "r²SCAN+U (U = 1 eV on V and 2.7 eV on Mo)", "starting_structure": "a calculated one from the Open Quantum Materials Database"}, "ground_state": {"method": "r²SCAN+U", "program": "dft", "energy_above_hull_meV_per_atom": 98, "band_gap_eV": 0.41, "magnetic_order": "ferromagnetic", "kind_of_order_is_decided_in_this_method": false}, "notes_on_the_results": {"notes": ["Both edges belong to the majority spin.", "The remaining notes are on the crystal's structure and ground state.", "The magnetic order is undecided, since the lowest states are too close to rank with confidence.", "The gap depends on the order: in r²SCAN+U and on the same k-points, another state, with opposed spins and no net moment, has a gap that is 0.16 eV wider."]}, "run_times": {"this_property": ["HSE06 single point with band energies (19 atoms, 32 k-points, bands at 4 k-points, spin-polarised): 85 s on 16 vCPUs (AMD EPYC)."]}}